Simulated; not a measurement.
{"formula": "MnF2", "space_group": "P4_2/mnm", "property": "the thermal expansion, the Grüneisen parameter, and the volume and bulk modulus when warm", "method": {"name": "quasi-harmonic phonons, starting from the crystal as relaxed in r²SCAN+U (U = 1.7 eV on Mn)", "program": "The DFT code; the learned potential PET-OMat", "settings": {"functional": "r2SCAN+U", "axes": false}, "run_in": "r²SCAN+U", "by_quantity": ["bulk modulus: r²SCAN+U, Reuss's bound at 300 K", "Grüneisen parameter: r²SCAN+U, quasi-harmonic to first order, at 300 K", "heat capacity: r²SCAN+U, quasi-harmonic to first order, at constant pressure, with the electrons' part, if any, at 300 K", "linear thermal expansion: r²SCAN+U, quasi-harmonic to first order, at 300 K; a mean over directions", "mean linear thermal expansion: r²SCAN+U, quasi-harmonic to first order; a mean over directions"], "in_general": "Phonons at a few wavevectors are calculated with the crystal pulled and pushed, after relaxing it in the chosen functional. Grüneisen's relation gives the expansion, at the volume of 0 K. Further anharmonicity and magnetic disorder are left out. For 50 simple crystals at 300 K, PBEsol and r²SCAN were typically 5–10% off measurement, and one time in ten a quarter off (Adachi, 2009; Corruccini and Gniewek, 1961; others). The DFT code gives the forces and stresses. Our own scripts take the compliance and the phonons by finite differences, and sum over the modes. Learned potentials, on structures that they relaxed, usually guide the choice of wavevectors and swelling.", "caveats": ["Learned potentials only chose its wavevectors and screened its stability.", "This first-order formula was chosen here over the full quasi-harmonic one because it matched measured expansions better, and this crystal may have been among those compared."]}, "caution": "Some of these results are doubtful; see the notes after them.", "structure": {"cell": {"a": 4.887, "c": 3.319}, "sites": [["Mn", "2a", 0, 0, 0], ["F", "4f", 0.3051, 0.3051, 0]], "relaxed_in": "r²SCAN+U (U = 1.7 eV on Mn)", "starting_structure": "a measured one from the Crystallography Open Database"}, "values": {"mean_linear_thermal_expansion_at_300_K_by_r²SCAN+U_in_10⁻⁶/K": 4.0, "mean_linear_thermal_expansion_from_300_to_1000_K_by_r²SCAN+U_in_10⁻⁶/K": 5.4, "mean_Grüneisen_parameter_at_300_K_by_r²SCAN+U": 0.4, "thermal_pressure_coefficient_at_300_K_by_r²SCAN+U_in_MPa/K": 1.11, "Reuss_bulk_modulus_at_300_K_by_r²SCAN+U_in_GPa": "91.8 (and 94.7 at 0 K without vibrations)", "heat_capacity_at_constant_pressure_at_300_K_by_r²SCAN+U_in_J/(K·mol_of_atoms)": 22.0, "volume_at_300_K_with_vibrations_by_r²SCAN+U_in_Å³_per_atom": "13.31 (and 13.21 without them)", "mean_linear_thermal_expansion_at_300_K_in_the_full_quasi-harmonic_approximation_by_r²SCAN+U_in_10⁻⁶/K": 4.2, "share_of_the_positive_part_of_the_expansion_at_300_K_that_modes_with_a_negative_Grüneisen_parameter_cancel_by_r²SCAN+U_in_%": 59}, "notes_on_the_results": {"notes": ["Thermal expansion, quasi-harmonic to first order, in the DFT code with r²SCAN+U. The phonons are frozen waves at 6 special wavevectors, in supercells of up to 36 atoms, with the crystal pulled and pushed by up to 0.8%. As a check, a set that samples the zone more coarsely (2 special wavevectors, in supercells of up to 24 atoms) gives a mean coefficient of 3.5 × 10⁻⁶/K and a mean Grüneisen parameter of 0.35. Both sets were chosen by the learned potential PET-OMat, which gives 5.9 × 10⁻⁶/K for the mean coefficient, on a structure that the potential relaxed and DFT didn't.", "At 300 K the mean linear coefficient is 4.0 × 10⁻⁶/K. The mean coefficient is 2.1 at 200 K, 4.8 at 400 K, 5.3 at 500 K, 5.7 at 700 K, 5.9 at 1000 K and 6.0 at 1300 K, and averages 5.4 from 300 to 1000 K. The modes and the stiffness are kept as at 0 K, so a real crystal's coefficient usually rises further when hot. At 100 K these wavevectors give −2.0, which may be far off, since they stand poorly for the lowest modes.", "At 300 K the coefficient is the mean Grüneisen parameter, 0.40, times the heat capacity, 2.76 J/(K cm³), over three times the bulk modulus, 91.9 GPa by Reuss's bound, all at the volume that zero-point motion gives at 0 K. The first two multiply to the thermal pressure coefficient, by which the pressure rises at fixed volume: 1.11 MPa/K. The full quasi-harmonic approximation, which lets the crystal soften as it swells and here, as a simplification, takes each frequency as a straight line in the strain, gives 4.2 × 10⁻⁶/K, and in insulators tends to overshoot.", "The lowest third of the modes, at 115 cm⁻¹ on average and with 61% of their kinetic energy on F, have a Grüneisen parameter of −1.46, and add −5.4 × 10⁻⁶/K to the mean coefficient. For the middle third (230 cm⁻¹, 57% on F) those are 1.04 and 3.5, and for the highest (373 cm⁻¹, 82% on F) 2.01 and 5.8. In the coarser set of wavevectors the parameters differ from these by up to 0.21, and the frequencies by up to 5%.", "Modes with a negative Grüneisen parameter, which stiffen as the crystal swells, take 5.7 × 10⁻⁶/K from the mean coefficient, which is 59% of what the rest adds. In the coarser set that share is 66%. They lie at 97 cm⁻¹ on average, with 67% of their kinetic energy on F.", "Zero-point motion changes the static crystal's volume by +0.70%, and warming to 300 K by a further +0.04%, which makes 13.31 Å³ per atom. That takes the bulk modulus from the static crystal's 94.7 GPa to 91.8. The heat capacity at 300 K is 22.0 J/(K·mol of atoms) at constant volume, and 22.0 at constant pressure.", "The calculated modes' frequencies follow, in cm⁻¹ at the volume of 0 K, with each one's Grüneisen parameter under an even pressure in brackets. At q = (0, 0, 1/6), which stands for 16.7% of the zone: 2 × 45 (−0.49), 73 (−8.51), 108 (1.02), 2 × 145 (−1.83), 165 (−0.03), 210 (−0.22), 2 × 236 (0.84), 2 × 257 (2.08), 325 (1.88), 334 (2.38), 2 × 354 (2.94), 465 (1.64), 466 (0.94). At q = (1/2, 0, 1/6), which stands for 33.3% of the zone: 2 × 95 (−1.90), 2 × 111 (−0.30), 2 × 164 (0.09), 2 × 172 (0.51), 2 × 223 (0.78), 2 × 258 (1.64), 2 × 297 (2.25), 2 × 365 (2.10), 2 × 466 (1.72). At q = (1/2, 1/2, 1/6), which stands for 16.7% of the zone: 2 × 67 (−2.41), 2 × 132 (−0.04), 2 × 135 (−1.81), 2 × 139 (0.21), 2 × 260 (1.97), 2 × 284 (0.65), 2 × 305 (1.88), 2 × 353 (2.83), 2 × 443 (1.64). At Z, which stands for 8.3% of the zone: 2 × 106 (−2.95), 2 × 150 (−0.79), 2 × 152 (−1.16), 2 × 162 (0.88), 2 × 260 (0.97), 2 × 297 (1.75), 2 × 330 (1.42), 2 × 341 (3.32), 2 × 431 (1.65). At R, which stands for 16.7% of the zone: 2 × 90 (−2.30), 2 × 143 (0.20), 2 × 148 (−1.15), 2 × 149 (−1.08), 2 × 267 (2.47), 2 × 282 (1.84), 2 × 315 (1.02), 2 × 393 (1.50), 2 × 408 (2.49). At A, which stands for 8.3% of the zone: 2 × 59 (−8.23), 2 × 129 (−2.01), 2 × 176 (0.83), 2 × 178 (−0.29), 2 × 250 (1.09), 2 × 300 (1.28), 2 × 307 (1.55), 2 × 341 (3.33), 2 × 433 (1.74). Here q is in the reciprocal axes of the conventional cell.", "In DFT the crystal is stable at the wavevectors that were calculated, near the volume that zero-point motion gives it, and hasn't been tested elsewhere. It is stable throughout the zone in the learned potential PET-OMat, on a structure that the potential relaxed and DFT didn't. Left out are defects, melting and other changes of phase, and any anharmonicity beyond the modes' shift with strain. The spins keep their order at 0 K, so what its loss does to the volume, which makes Invar and other magnets shrink, is left out too."], "on_the_method": {"caveats": ["The modes and the stiffness are kept as at 0 K, so a real crystal's coefficient usually rises further when hot. At 100 K these wavevectors give −2.0, which may be far off, since they stand poorly for the lowest modes."]}}, "run_times": {"this_calculation": ["The learned potential PET-OMat, relaxation, and quasi-harmonic phonons in supercells (6-atom unit cell): 51 s on 4 vCPUs (AMD EPYC).", "r²SCAN+U single point, 24 runs (spin-polarised): from 14 s (6 atoms, 300 k-points) to 2.3 min (12 atoms, 60 k-points) on 4 vCPUs (Intel Xeon), summing to 27 min.", "r²SCAN+U single point, 26 runs (spin-polarised): from 40 s (24 atoms, 32 k-points) to 5.2 min (36 atoms, 24 k-points) on 16 vCPUs (Intel Xeon), summing to 52 min.", "Together these used 16 vCPU-hours."]}}